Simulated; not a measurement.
{"formula": "TlPd2F8", "space_group": "C2/c", "property": "electric field gradients and quadrupole couplings", "method": {"name": "r²SCAN", "program": "dft", "known_error": "In our tests on 74 crystals, 83 quadrupole couplings of various elements lay typically 10% from the measured ones, and within 25% four times in five, though small ones can be far off."}, "notes": ["The gradients are for atoms at rest. Vzz is the tensor's principal value of largest size. A site's number counts its element's sites in the structure's order.", "Spin–orbit coupling is left out, which can move the gradients at and beside Tl. In our tests it moved some heavy elements' by next to nothing, and Bi's in Bi₂Se₃ by over half.", "We haven't compared a gradient at Tl with measurement, so the known error doesn't cover it."], "caution": "Some of these results are doubtful; see the notes after them.", "values": {"sites": {"Tl": {"Vzz_1e21_V_per_m2": 16.0, "asymmetry": 0.57}, "Pd": {"Vzz_1e21_V_per_m2": null}, "F1": {"Vzz_1e21_V_per_m2": 18.3, "asymmetry": 0.51, "Vzz_axis": "towards a neighbouring Pd"}, "F2": {"Vzz_1e21_V_per_m2": 25.8, "asymmetry": 0.15, "Vzz_axis": "along c"}, "F3": {"Vzz_1e21_V_per_m2": 18.2, "asymmetry": 0.52, "Vzz_axis": "at 12° to its shortest bond (to Pd)"}, "F4": {"Vzz_1e21_V_per_m2": 16.2, "asymmetry": 0.34, "Vzz_axis": "at 19° to its shortest bond (to Tl)"}}}, "structure": {"cell": {"a": 10.563, "b": 8.993, "c": 7.802, "beta": 112.76}, "sites": [["Tl", "4e", 0, 0.1765, 0.25], ["Pd", "8f", 0.1316, 0.4982, 0.573], ["F", "8f", 0.1302, 0.2871, 0.5134], ["F", "8f", 0.136, 0.4486, 0.8259], ["F", "8f", 0.1396, 0.2918, 0.1403], ["F", "8f", 0.1486, 0.0045, 0.3126]], "relaxed_in": "r²SCAN", "starting_structure": "a calculated one from the Alexandria database"}, "ground_state": {"method": "r²SCAN", "program": "dft", "energy_above_hull_meV_per_atom": 99, "magnetic_order": "none", "kind_of_order_is_decided_in_this_method": false}, "notes_on_the_results": {"notes": ["In 10²¹ V/m², Vzz comes out as +7.18 (asymmetry 0.37) at Pd. That isn't given as a value, since it's what is left of large parts that cancel, on which our codes have disagreed.", "By Löwdin's projections, F1's p orbital along the axis of Vzz holds 1.68 electrons, and the two across it 1.93 each on average; F2's p orbital along the axis of Vzz holds 1.62 electrons, and the two across it 1.97 each on average; F3's p orbital along the axis of Vzz holds 1.68 electrons, and the two across it 1.93 each on average. These counts move charge from anions to cations, so they compare only between sites with like neighbours, and to about 0.03 electron. In our tests such counts followed large changes of a gradient, but not always those of about 10%.", "At Tl, a coarser mesh of k-points may change the gradient by up to a quarter, or by 0.04 × 10²¹ V/m² where it is small.", "The remaining notes are on the crystal's structure and ground state.", "The magnetic order is undecided, since the lowest states are too close to rank with confidence.", "The ground state's Fermi level lies about 0.5 eV above a gap of about 0.4 eV, with 2 electrons between them for every 22 atoms.", "In our runs, under 1% of the halogen-rich crystals that began from a measured structure were metals without moments. So the real crystal may distort, split its valences or take moments, and have a gap, though HSE06 seldom opened one in such a metal's own structure."]}, "run_times": {"this_property": ["r²SCAN single point with electric field gradients, 2 runs (22 atoms): 12 s (294 k-points) and 18 s (567 k-points) on 16 vCPUs (AMD EPYC).", "r²SCAN single point (22 atoms, 288 k-points): 16 s on 16 vCPUs (AMD EPYC).", "Together these used 12 vCPU-minutes."]}}